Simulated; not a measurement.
{"material": "NbN on SiGe(110)", "family": "metallic compounds on silicon and germanium", "design": {"semiconductor": "SiGe", "face": "(110)", "contact": "NbN"}, "name": "NbN on SiGe(110)", "semiconductor": "SiGe", "semiconductor_face": "(110)", "contact": "NbN", "contact_structure": "rock salt", "contact_space_group": "Fm-3m", "spin": "none, so any magnetic order is left out", "terminating_element": null, "segregated_element": null, "method": "Periodic cells of alternating semiconductor and contact, each with two interfaces and its own orientation of the contact, which takes the strain. The learned potential PET-MAD chose each cell's endings and arrangement. Our DFT code then relaxed all but the semiconductor's middle in r²SCAN (PAW, 480 eV). A barrier joins r²SCAN's Fermi level to the bulk's HSE06 band edges through the electrostatic potential in that middle, with spin–orbit coupling in the valence edge. It and the interface energy are means of the cell's two interfaces. The interface energy is against the bulk semiconductor and a bulk supercell of the strained contact that is free to distort, at the chemical potentials given, which are in the middle of any range that is left free, and against the pure element for any added atoms. That supercell has the area in which the cell was searched, and is at least 8 Å thick. The interface energy with no reservoir has each cell at the potentials that favour it least, of those that the two crystals allow. A relaxation has settled once its forces are under 0.12 eV/Å and the next step promises under 0.03 eV, or once they are under 0.35 eV/Å and two steps have gained under 0.03 eV.", "check_against_measurements": {"summary": "This method failed its comparison with measurements on such contacts. Against published barriers of 12 compound contacts on Si and Ge, half of them sputtered nitrides and most with one reading, it was 0.30 eV off (root mean square). The difference between two contacts was 0.36 eV off, which is worse than the 0.26 eV of predicting none, and had the right sign in only 7 of 18 pairs that differ by 0.2 eV or more. Three of the nitrides, including the worst miss, had an amorphous layer at the interface, which the calculation lacks, but it fails without them too. SiGe and interface energies are unchecked. So these values are this method's, and aren't known to be a real contact's.", "properties": {}}, "notes": ["every interface is clean and at 0 K; the search lets the outer 3 to 4 Å of each crystal mix, which for a reactive metal can take up most or all of the contact, as that may be only 11 Å thick", "the search is short and can miss the lowest arrangement, and the barriers have no image lowering or band bending", "the k-mesh is shifted to leave out the zone's centre, so states at a band's very edge aren't sampled; a negative barrier means that the Fermi level lies in the band, and its size is rough", "VASP supplied the band edges' small steps from the k-mesh to the true extrema, and the spin–orbit shift", "SiGe is an ordered crystal, which stands for the alloy with equal parts"], "caution": "Some of these results are doubtful; see the notes after them.", "electron_barrier_eV": 0.75, "hole_barrier_eV": 0.28, "hse06_band_gap_eV": 1.03, "interface_energy_J_per_m2": 1.22, "interface_energy_with_no_reservoir_J_per_m2": 1.74, "values_are": "means over the cells", "cells_without_a_result": 0, "barrier_standard_error_eV": 0.26, "barrier_standard_error_is": "from these cells' scatter", "chemical_potentials_against_the_elements_eV": {"Si": 0.01, "Ge": 0.01, "Nb": -1.11, "N": -1.11}, "cells": [{"contact_face": "(111)", "contact_strains_percent": [2.6, 0.6], "area_angstrom2": 87.0, "formula": "Ge50N60Nb50Si53", "electron_barrier_eV": 0.49, "hole_barrier_eV": 0.54, "interface_energy_J_per_m2": 1.08, "rough_electron_barriers_at_the_semiconductors_upper_and_lower_faces_from_the_field_in_its_middle_eV": [0.71, 0.27], "k_mesh": [6, 2, 1], "largest_force_eV_per_angstrom": 0.234, "relaxation_settled": true, "thickest_mixed_layer_angstrom": 0.0, "contact_atoms": 110, "contact_atoms_over_3.6_angstrom_from_the_semiconductors": 69, "structure_from_the_learned_potential": {"lattice_angstrom": [[0.0, 5.545, 0.0], [-15.682, 0.0, 0.0], [0.574, -2.857, 38.908]], "species": ["N", "N", "N", "N", "N", "N", "N", "N", "N", "N", "Nb", "Nb", "Nb", "Nb", "Nb", "Nb", "Nb", "Nb", "Nb", "Nb", "N", "N", "N", "N", "N", "N", "N", "N", "N", "N", "Si", "Si", "Si", "Si", "Si", "Ge", "Ge", "Ge", "Ge", "Ge", "Si", "Ge", "Ge", "Ge", "Si", "Si", "Si", "Si", "Ge", "Si", "Si", "Si", "Ge", "Ge", "Ge", "Si", "Si", "Si", "Si", "Ge", "Ge", "Ge", "Ge", "Si", "Si", "Si", "Si", "Ge", "Ge", "Ge", "Ge", "Si", "Si", "Si", "Si", "Ge", "Ge", "Ge", "Ge", "Si", "Si", "Si", "Si", "Ge", "Ge", "Ge", "Ge", "Si", "Si", "Si", "Si", "Ge", "Ge", "Ge", "Ge", "Si", "Si", "Si", "Si", "Ge", "Ge", "Ge", "Ge", "Si", "Si", "Si", "Si", "Ge", "Ge", "Ge", "Ge", "Si", "Ge", "Ge", "Si", "Ge", "Ge", "Si", "Si", "Ge", "Si", "Si", "Ge", "Si", "Si", "Ge", "Ge", "Si", "Ge", "Ge", "Si", "Si", "Si", "N", "N", "N", "N", "N", "N", "N", "N", "N", "N", "Nb", "Nb", "Nb", "Nb", "Nb", "Nb", "Nb", "Nb", "Nb", "Nb", "N", "N", "N", "N", "N", "N", "N", "N", "N", "N", "Nb", "Nb", "Nb", "Nb", "Nb", "Nb", "Nb", "Nb", "Nb", "Nb", "N", "N", "N", "N", "N", "N", "N", "N", "N", "N", "Nb", "Nb", "Nb", "Nb", "Nb", "Nb", "Nb", "Nb", "Nb", "Nb", "N", "N", "N", "N", "N", "N", "N", "N", "N", "N", "Nb", "Nb", "Nb", "Nb", "Nb", "Nb", "Nb", "Nb", "Nb", "Nb"], "cartesian_positions_angstrom": [[-8.022, 0.471, -16.087], [-6.417, 3.03, -16.024], [-9.632, 2.975, -16.009], [-11.18, 0.378, -16.0], [-14.336, 0.441, -15.851], [-1.785, 0.448, -15.872], [-12.725, 2.957, -15.886], [-4.896, 0.494, -15.899], [-3.307, 3.014, -15.785], [-0.232, 3.005, -15.784], [-7.991, 4.069, -15.019], [-11.161, 4.002, -14.816], [-4.934, 4.101, -14.74], [-14.264, 4.04, -14.675], [-1.784, 4.092, -14.652], [-9.591, 0.978, -14.67], [-12.704, 1.012, -14.528], [-6.562, 1.178, -14.591], [-3.354, 1.098, -14.482], [-0.202, 1.07, -14.455], [-8.136, 2.231, -13.71], [-9.5, 4.765, -13.632], [-11.1, 1.969, -13.552], [-6.546, 5.012, -13.569], [-5.057, 2.171, -13.482], [-14.215, 2.083, -13.435], [-1.797, 2.115, -13.404], [-0.168, 4.919, -13.375], [-12.601, 4.863, -13.433], [-3.413, 4.952, -13.387], [-8.843, 3.441, -12.614], [-10.702, 2.452, -11.915], [-5.347, 2.709, -11.85], [-14.035, 2.646, -11.801], [-1.841, 2.682, -11.766], [-6.974, 4.399, -11.756], [-0.084, 4.193, -11.608], [-12.262, 4.178, -11.662], [-3.586, 4.222, -11.619], [-9.903, 1.271, -9.953], [-7.721, 0.146, -9.908], [-5.74, 1.47, -9.815], [-13.793, 1.373, -9.774], [-1.918, 1.406, -9.743], [-11.878, 5.501, -9.742], [-3.839, 5.582, -9.713], [-0.023, 5.54, -9.686], [-9.793, 2.74, -7.982], [-7.838, 4.203, -7.964], [-13.746, 2.745, -7.814], [-5.855, 2.838, -7.859], [-1.952, 2.785, -7.797], [-3.888, 4.181, -7.782], [-11.78, 4.093, -7.823], [-15.68, 4.139, -7.764], [-11.734, -0.01, -5.891], [-7.852, -0.014, -5.925], [-3.932, 0.032, -5.852], [0.003, 0.01, -5.848], [-13.707, 1.361, -5.865], [-9.784, 1.41, -5.934], [-5.901, 1.406, -5.907], [-1.958, 1.382, -5.86], [-9.802, 2.772, -3.921], [-5.881, 2.772, -3.921], [-1.96, 2.772, -3.921], [-13.722, 2.772, -3.921], [-11.762, 4.158, -3.921], [-7.841, 4.158, -3.921], [-3.921, 4.158, -3.921], [0.0, 4.158, -3.921], [-7.841, 0.0, -1.96], [-3.921, 0.0, -1.96], [0.0, 0.0, -1.96], [-11.762, 0.0, -1.96], [-9.802, 1.386, -1.96], [-5.881, 1.386, -1.96], [-1.96, 1.386, -1.96], [-13.722, 1.386, -1.96], [-5.881, 2.772, 0.0], [-1.96, 2.772, 0.0], [-13.722, 2.772, 0.0], [-9.802, 2.772, 0.0], [-7.841, 4.158, 0.0], [-3.921, 4.158, 0.0], [0.0, 4.158, 0.0], [-11.762, 4.158, 0.0], [-3.921, 0.0, 1.96], [0.0, 0.0, 1.96], [-11.762, 0.0, 1.96], [-7.841, 0.0, 1.96], [-5.881, 1.386, 1.96], [-1.96, 1.386, 1.96], [-13.722, 1.386, 1.96], [-9.802, 1.386, 1.96], [-1.96, 2.772, 3.921], [-13.722, 2.772, 3.921], [-9.802, 2.772, 3.921], [-5.881, 2.772, 3.921], [-3.921, 4.158, 3.921], [0.0, 4.158, 3.921], [-11.762, 4.158, 3.921], [-7.841, 4.158, 3.921], [-0.04, -0.019, 5.901], [-11.728, -0.019, 5.901], [-7.849, 0.01, 5.876], [-3.921, 0.01, 5.877], [-1.99, 1.407, 5.91], [-13.724, 1.352, 5.863], [-9.776, 1.407, 5.91], [-5.883, 1.38, 5.86], [-5.887, 2.835, 7.756], [-11.671, 4.071, 7.835], [-0.099, 4.071, 7.834], [-13.727, 2.772, 7.793], [-7.789, 4.251, 7.878], [-3.981, 4.25, 7.878], [-2.1, 2.718, 7.948], [-9.672, 2.718, 7.949], [-13.73, 1.132, 9.521], [-0.126, 5.522, 9.728], [-11.653, 5.52, 9.731], [-5.888, 1.773, 9.869], [-7.531, 5.51, 9.96], [-4.247, 5.511, 9.959], [-2.193, 1.303, 9.965], [-9.585, 1.303, 9.967], [-5.888, 4.045, 11.166], [-15.52, 3.882, 11.418], [-11.941, 3.882, 11.424], [-13.731, 2.339, 11.478], [-1.823, 2.718, 11.926], [-9.958, 2.717, 11.93], [-5.89, 4.056, 12.914], [-13.728, 1.541, 13.028], [-2.666, 3.925, 12.988], [-9.115, 3.933, 12.99], [-10.53, 1.514, 13.111], [-1.246, 1.51, 13.102], [-4.346, 1.256, 13.219], [-7.436, 1.258, 13.22], [-15.284, 4.305, 13.25], [-12.178, 4.309, 13.255], [-5.899, 2.118, 14.114], [-7.621, 4.991, 13.955], [-4.162, 5.003, 13.958], [-1.203, 5.29, 14.154], [-10.588, 5.299, 14.173], [-13.733, 5.351, 14.17], [-12.159, 2.34, 14.391], [-15.301, 2.339, 14.385], [-2.821, 2.204, 14.419], [-8.954, 2.22, 14.423], [-5.879, 0.388, 15.484], [-4.43, 3.299, 15.409], [-7.334, 3.319, 15.397], [-13.73, 3.391, 15.502], [-10.596, 3.335, 15.539], [-1.197, 3.323, 15.523], [-15.336, 0.379, 15.55], [-12.148, 0.39, 15.566], [-8.931, 0.291, 15.509], [-2.845, 0.267, 15.511], [-5.88, 4.093, 16.8], [-4.272, 1.45, 16.681], [-8.935, 3.987, 16.746], [-7.48, 1.467, 16.669], [-12.194, 4.053, 16.873], [-10.532, 1.382, 16.606], [-15.285, 4.027, 16.854], [-13.752, 1.468, 16.64], [-2.828, 3.969, 16.771], [-1.251, 1.375, 16.608], [-4.269, 5.145, 17.963], [-2.674, 2.136, 18.109], [-7.502, 5.171, 17.931], [-5.87, 2.128, 18.005], [-10.524, 5.09, 17.921], [-9.094, 2.187, 18.094], [-13.77, 5.164, 17.961], [-12.15, 2.104, 18.032], [-1.241, 5.068, 17.906], [-15.366, 2.104, 18.045], [-7.405, 3.232, 19.092], [-5.899, 0.219, 19.257], [-10.692, 3.267, 19.206], [-9.049, 0.311, 19.355], [-13.763, 3.21, 19.152], [-12.153, 0.213, 19.309], [-1.145, 3.261, 19.242], [-15.367, 0.218, 19.346], [-4.322, 3.204, 19.096], [-2.682, 0.257, 19.378], [-5.811, 3.947, 20.526], [-4.31, 1.328, 20.416], [-9.02, 3.897, 20.474], [-7.388, 1.394, 20.389], [-12.286, 3.88, 20.605], [-10.68, 1.36, 20.464], [-15.276, 3.892, 20.638], [-13.776, 1.304, 20.453], [-2.765, 3.86, 20.567], [-1.16, 1.375, 20.534], [-9.02, 2.046, 21.76], [-7.471, 5.009, 21.576], [-12.246, 2.041, 21.923], [-10.623, 4.958, 21.587], [-15.284, 2.058, 21.983], [-13.766, 5.031, 21.774], [-2.778, 2.051, 21.926], [-1.212, 4.998, 21.719], [-5.808, 2.122, 21.831], [-4.221, 5.04, 21.709]]}, "structure_relaxed_in_r2scan": {"lattice_angstrom": [[0.0, 5.545, 0.0], [-15.682, 0.0, 0.0], [0.609, -2.788, 38.821]], "species": ["N", "N", "N", "N", "N", "N", "N", "N", "N", "N", "Nb", "Nb", "Nb", "Nb", "Nb", "Nb", "Nb", "Nb", "Nb", "Nb", "N", "N", "N", "N", "N", "N", "N", "N", "N", "N", "Si", "Si", "Si", "Si", "Si", "Ge", "Ge", "Ge", "Ge", "Ge", "Si", "Ge", "Ge", "Ge", "Si", "Si", "Si", "Si", "Ge", "Si", "Si", "Si", "Ge", "Ge", "Ge", "Si", "Si", "Si", "Si", "Ge", "Ge", "Ge", "Ge", "Si", "Si", "Si", "Si", "Ge", "Ge", "Ge", "Ge", "Si", "Si", "Si", "Si", "Ge", "Ge", "Ge", "Ge", "Si", "Si", "Si", "Si", "Ge", "Ge", "Ge", "Ge", "Si", "Si", "Si", "Si", "Ge", "Ge", "Ge", "Ge", "Si", "Si", "Si", "Si", "Ge", "Ge", "Ge", "Ge", "Si", "Si", "Si", "Si", "Ge", "Ge", "Ge", "Ge", "Si", "Ge", "Ge", "Si", "Ge", "Ge", "Si", "Si", "Ge", "Si", "Si", "Ge", "Si", "Si", "Ge", "Ge", "Si", "Ge", "Ge", "Si", "Si", "Si", "N", "N", "N", "N", "N", "N", "N", "N", "N", "N", "Nb", "Nb", "Nb", "Nb", "Nb", "Nb", "Nb", "Nb", "Nb", "Nb", "N", "N", "N", "N", "N", "N", "N", "N", "N", "N", "Nb", "Nb", "Nb", "Nb", "Nb", "Nb", "Nb", "Nb", "Nb", "Nb", "N", "N", "N", "N", "N", "N", "N", "N", "N", "N", "Nb", "Nb", "Nb", "Nb", "Nb", "Nb", "Nb", "Nb", "Nb", "Nb", "N", "N", "N", "N", "N", "N", "N", "N", "N", "N", "Nb", "Nb", "Nb", "Nb", "Nb", "Nb", "Nb", "Nb", "Nb", "Nb"], "cartesian_positions_angstrom": [[-8.005, 0.508, -16.015], [-6.439, 3.019, -15.998], [-9.659, 2.938, -15.953], [-11.166, 0.349, -15.892], [-14.324, 0.419, -15.779], [-1.789, 0.473, -15.739], [-12.767, 2.865, -15.814], [-4.949, 0.535, -15.816], [-3.315, 2.984, -15.752], [-0.194, 2.965, -15.759], [-7.996, 4.083, -15.001], [-11.167, 3.925, -14.83], [-4.948, 4.126, -14.728], [-14.244, 4.031, -14.645], [-1.783, 4.032, -14.67], [-9.594, 0.942, -14.616], [-12.767, 1.003, -14.439], [-6.598, 1.174, -14.512], [-3.425, 1.087, -14.436], [-0.177, 1.057, -14.388], [-8.156, 2.232, -13.668], [-9.531, 4.736, -13.604], [-11.117, 1.936, -13.481], [-6.552, 5.02, -13.502], [-5.07, 2.168, -13.422], [-14.227, 2.054, -13.337], [-1.794, 2.094, -13.367], [-0.175, 4.878, -13.352], [-12.57, 4.816, -13.399], [-3.392, 4.929, -13.368], [-8.868, 3.436, -12.578], [-10.69, 2.444, -11.85], [-5.353, 2.747, -11.804], [-14.038, 2.68, -11.72], [-1.846, 2.682, -11.732], [-7.004, 4.386, -11.721], [-0.102, 4.186, -11.573], [-12.244, 4.158, -11.625], [-3.575, 4.217, -11.601], [-9.909, 1.252, -9.908], [-7.708, 0.146, -9.871], [-5.741, 1.483, -9.8], [-13.785, 1.377, -9.738], [-1.923, 1.414, -9.723], [-11.885, 5.491, -9.711], [-3.842, 5.59, -9.7], [-0.027, 5.554, -9.664], [-9.802, 2.745, -7.965], [-7.833, 4.19, -7.949], [-13.753, 2.753, -7.794], [-5.842, 2.844, -7.85], [-1.953, 2.799, -7.79], [-3.886, 4.19, -7.78], [-11.79, 4.087, -7.807], [-15.683, 4.145, -7.759], [-11.74, -0.008, -5.887], [-7.848, -0.014, -5.922], [-3.925, 0.033, -5.85], [-0.001, 0.01, -5.844], [-13.715, 1.36, -5.859], [-9.784, 1.406, -5.931], [-5.897, 1.406, -5.907], [-1.959, 1.389, -5.861], [-9.802, 2.772, -3.921], [-5.881, 2.772, -3.921], [-1.96, 2.772, -3.921], [-13.722, 2.772, -3.921], [-11.762, 4.158, -3.921], [-7.841, 4.158, -3.921], [-3.921, 4.158, -3.921], [0.0, 4.158, -3.921], [-7.841, 0.0, -1.96], [-3.921, 0.0, -1.96], [0.0, 0.0, -1.96], [-11.762, 0.0, -1.96], [-9.802, 1.386, -1.96], [-5.881, 1.386, -1.96], [-1.96, 1.386, -1.96], [-13.722, 1.386, -1.96], [-5.881, 2.772, 0.0], [-1.96, 2.772, 0.0], [-13.722, 2.772, 0.0], [-9.802, 2.772, 0.0], [-7.841, 4.158, 0.0], [-3.921, 4.158, 0.0], [0.0, 4.158, 0.0], [-11.762, 4.158, 0.0], [-3.921, 0.0, 1.96], [0.0, 0.0, 1.96], [-11.762, 0.0, 1.96], [-7.841, 0.0, 1.96], [-5.881, 1.386, 1.96], [-1.96, 1.386, 1.96], [-13.722, 1.386, 1.96], [-9.802, 1.386, 1.96], [-1.96, 2.772, 3.921], [-13.722, 2.772, 3.921], [-9.802, 2.772, 3.921], [-5.881, 2.772, 3.921], [-3.921, 4.158, 3.921], [0.0, 4.158, 3.921], [-11.762, 4.158, 3.921], [-7.841, 4.158, 3.921], [-0.044, -0.017, 5.899], [-11.729, -0.016, 5.898], [-7.85, 0.015, 5.862], [-3.919, 0.016, 5.862], [-1.992, 1.407, 5.901], [-13.728, 1.355, 5.872], [-9.779, 1.406, 5.9], [-5.885, 1.378, 5.857], [-5.886, 2.837, 7.741], [-11.676, 4.074, 7.83], [-0.107, 4.079, 7.835], [-13.733, 2.788, 7.795], [-7.791, 4.252, 7.856], [-3.984, 4.255, 7.854], [-2.104, 2.72, 7.931], [-9.675, 2.719, 7.928], [-13.735, 1.153, 9.514], [-0.109, 5.534, 9.733], [-11.682, 5.525, 9.727], [-5.886, 1.812, 9.887], [-7.515, 5.544, 9.934], [-4.256, 5.546, 9.932], [-2.19, 1.321, 9.971], [-9.598, 1.3, 9.955], [-5.878, 4.073, 11.15], [-15.552, 3.875, 11.405], [-11.956, 3.874, 11.401], [-13.752, 2.354, 11.472], [-1.846, 2.752, 11.938], [-9.998, 2.709, 11.908], [-5.888, 4.045, 12.903], [-13.747, 1.553, 13.028], [-2.692, 3.94, 13.006], [-9.122, 3.904, 12.952], [-10.566, 1.508, 13.078], [-1.26, 1.54, 13.086], [-4.345, 1.257, 13.203], [-7.424, 1.205, 13.155], [-15.287, 4.26, 13.256], [-12.227, 4.282, 13.24], [-5.971, 2.122, 14.031], [-7.665, 4.906, 13.913], [-4.148, 5.018, 13.956], [-1.123, 5.336, 14.186], [-10.682, 5.315, 14.179], [-13.77, 5.348, 14.095], [-12.128, 2.313, 14.413], [-15.37, 2.284, 14.409], [-2.834, 2.2, 14.455], [-8.954, 2.202, 14.409], [-5.853, 0.406, 15.446], [-4.45, 3.292, 15.387], [-7.272, 3.316, 15.339], [-13.748, 3.334, 15.485], [-10.625, 3.325, 15.523], [-1.196, 3.319, 15.567], [-15.262, 0.324, 15.565], [-12.243, 0.329, 15.532], [-8.952, 0.264, 15.441], [-2.812, 0.234, 15.483], [-5.826, 4.113, 16.793], [-4.229, 1.435, 16.65], [-8.92, 3.936, 16.601], [-7.502, 1.435, 16.569], [-12.256, 4.05, 16.926], [-10.586, 1.307, 16.55], [-15.211, 4.044, 16.929], [-13.742, 1.424, 16.674], [-2.873, 3.979, 16.768], [-1.213, 1.325, 16.582], [-4.25, 5.162, 17.98], [-2.655, 2.148, 18.063], [-7.529, 5.142, 17.83], [-5.87, 2.099, 17.919], [-10.525, 5.068, 17.93], [-9.061, 2.223, 17.995], [-13.732, 5.183, 18.04], [-12.148, 2.058, 18.004], [-1.224, 5.042, 18.002], [-15.36, 2.066, 18.002], [-7.33, 3.257, 19.054], [-5.935, 0.229, 19.15], [-10.727, 3.234, 19.131], [-8.974, 0.329, 19.32], [-13.761, 3.159, 19.083], [-12.083, 0.252, 19.37], [-1.102, 3.216, 19.228], [-15.339, 0.272, 19.432], [-4.354, 3.188, 19.046], [-2.687, 0.322, 19.459], [-5.806, 4.044, 20.481], [-4.319, 1.355, 20.446], [-9.048, 3.903, 20.385], [-7.323, 1.425, 20.357], [-12.265, 3.843, 20.531], [-10.569, 1.397, 20.443], [-15.252, 3.88, 20.57], [-13.738, 1.328, 20.532], [-2.74, 3.879, 20.487], [-1.152, 1.441, 20.554], [-8.912, 2.117, 21.724], [-7.541, 5.04, 21.503], [-12.169, 2.087, 21.946], [-10.648, 4.976, 21.498], [-15.276, 2.144, 22.023], [-13.737, 4.991, 21.651], [-2.744, 2.164, 21.961], [-1.172, 5.015, 21.602], [-5.766, 2.212, 21.847], [-4.166, 5.059, 21.665]]}}, {"contact_face": "(100)", "contact_strains_percent": [2.6, -3.2], "area_angstrom2": 87.0, "formula": "Ge52N54Nb54Si52", "electron_barrier_eV": 1.02, "hole_barrier_eV": 0.02, "interface_energy_J_per_m2": 1.36, "k_mesh": [4, 4, 1], "largest_force_eV_per_angstrom": 0.179, "relaxation_settled": false, "thickest_mixed_layer_angstrom": 0.0, "contact_atoms": 108, "contact_atoms_over_3.6_angstrom_from_the_semiconductors": 72, "structure_from_the_learned_potential": {"lattice_angstrom": [[7.841, 5.545, 0.0], [-7.841, 5.545, 0.0], [3.464, 2.292, 39.88]], "species": ["N", "N", "N", "N", "N", "N", "N", "N", "Nb", "N", "Nb", "Nb", "Nb", "Nb", "Nb", "Nb", "Nb", "Nb", "Nb", "N", "Nb", "Nb", "Nb", "Nb", "N", "Nb", "N", "Nb", "N", "N", "N", "N", "N", "Nb", "N", "Nb", "Si", "Ge", "Si", "Si", "Ge", "Ge", "Ge", "Si", "Ge", "Si", "Ge", "Si", "Ge", "Si", "Ge", "Si", "Si", "Si", "Si", "Si", "Ge", "Ge", "Ge", "Ge", "Si", "Si", "Si", "Si", "Ge", "Ge", "Ge", "Ge", "Si", "Si", "Si", "Si", "Ge", "Ge", "Ge", "Ge", "Si", "Si", "Si", "Si", "Ge", "Ge", "Ge", "Ge", "Si", "Si", "Si", "Si", "Ge", "Ge", "Ge", "Ge", "Si", "Si", "Si", "Si", "Ge", "Ge", "Ge", "Ge", "Si", "Si", "Si", "Si", "Ge", "Ge", "Ge", "Ge", "Si", "Si", "Si", "Si", "Ge", "Ge", "Ge", "Ge", "Ge", "Ge", "Ge", "Ge", "Si", "Si", "Si", "Si", "Si", "Ge", "Si", "Ge", "Si", "Si", "Ge", "Ge", "Si", "Ge", "Ge", "Ge", "Si", "Si", "Ge", "Si", "Nb", "N", "N", "Nb", "N", "N", "N", "N", "Nb", "N", "Nb", "N", "Nb", "Nb", "Nb", "Nb", "N", "Nb", "Nb", "Nb", "Nb", "Nb", "Nb", "Nb", "Nb", "Nb", "N", "Nb", "N", "N", "N", "N", "N", "N", "N", "N", "Nb", "Nb", "Nb", "Nb", "Nb", "Nb", "Nb", "Nb", "Nb", "N", "N", "N", "N", "N", "N", "N", "N", "N", "Nb", "Nb", "Nb", "Nb", "Nb", "Nb", "Nb", "Nb", "Nb", "N", "N", "N", "N", "N", "N", "N", "N", "N"], "cartesian_positions_angstrom": [[2.156, 8.156, -16.567], [-3.724, 4.976, -16.578], [-2.171, 7.512, -16.693], [-0.238, 9.874, -16.709], [-1.248, 3.151, -16.58], [0.605, 5.575, -16.64], [1.298, 1.316, -16.491], [4.874, 6.247, -16.412], [0.981, 3.426, -16.78], [3.185, 3.8, -16.508], [5.424, 4.163, -16.623], [-3.481, 2.792, -16.683], [-5.92, 4.792, -16.651], [0.02, 7.677, -16.494], [-1.577, 5.387, -16.465], [-4.355, 7.123, -16.623], [-0.827, 0.932, -16.438], [2.747, 6.015, -16.583], [4.961, 6.227, -14.34], [0.938, 3.47, -14.64], [-0.335, 9.99, -14.442], [0.42, 5.588, -14.433], [-3.846, 5.058, -14.428], [2.24, 7.944, -14.412], [5.363, 4.062, -14.482], [-1.996, 7.445, -14.413], [-3.443, 2.828, -14.519], [1.464, 1.365, -14.341], [-5.993, 4.733, -14.465], [0.111, 7.778, -14.32], [-1.708, 5.284, -14.287], [-4.209, 7.157, -14.395], [2.679, 5.893, -14.365], [3.134, 3.763, -14.294], [-0.715, 1.001, -14.24], [-1.258, 3.111, -14.264], [1.895, 2.677, -11.876], [0.1, 4.28, -11.872], [-1.938, 8.183, -11.791], [2.013, 8.373, -11.761], [-3.914, 4.301, -11.784], [-0.013, 9.677, -11.757], [3.981, 4.093, -11.736], [-1.987, 2.869, -11.734], [1.961, 6.93, -9.849], [3.91, 5.542, -9.841], [5.897, 6.927, -9.843], [0.009, 11.09, -9.853], [-5.862, 6.933, -9.827], [-0.012, 5.54, -9.833], [-1.957, 6.918, -9.779], [-3.916, 5.558, -9.783], [1.958, 8.3, -7.865], [-1.961, 2.764, -7.865], [1.967, 2.783, -7.869], [-1.942, 8.327, -7.845], [3.934, 4.17, -7.859], [0.016, 9.724, -7.862], [0.003, 4.158, -7.865], [-3.925, 4.152, -7.842], [-3.921, 5.543, -5.884], [0.007, 0.002, -5.887], [-0.003, 5.539, -5.892], [3.921, 5.546, -5.888], [1.958, 6.932, -5.887], [-1.958, 6.936, -5.886], [5.885, 6.934, -5.889], [-5.875, 6.941, -5.896], [-1.96, 8.317, -3.921], [1.96, 2.772, -3.921], [1.96, 8.317, -3.921], [-1.96, 2.772, -3.921], [-3.921, 4.158, -3.921], [0.0, 9.703, -3.921], [0.0, 4.158, -3.921], [3.921, 4.158, -3.921], [0.0, 0.0, -1.96], [3.921, 5.545, -1.96], [-3.921, 5.545, -1.96], [0.0, 5.545, -1.96], [-1.96, 6.931, -1.96], [-5.881, 6.931, -1.96], [1.96, 6.931, -1.96], [5.881, 6.931, -1.96], [1.96, 2.772, 0.0], [-1.96, 2.772, 0.0], [-1.96, 8.317, 0.0], [1.96, 8.317, 0.0], [0.0, 9.703, 0.0], [3.921, 4.158, 0.0], [-3.921, 4.158, 0.0], [0.0, 4.158, 0.0], [3.921, 5.545, 1.96], [0.0, 5.545, 1.96], [-7.841, 5.545, 1.96], [-3.921, 5.545, 1.96], [-5.881, 6.931, 1.96], [5.881, 6.931, 1.96], [-1.96, 6.931, 1.96], [1.96, 6.931, 1.96], [-1.96, 2.772, 3.921], [1.96, 8.317, 3.921], [1.96, 2.772, 3.921], [-1.96, 8.317, 3.921], [3.921, 4.158, 3.921], [0.0, 4.158, 3.921], [0.0, 9.703, 3.921], [-3.921, 4.158, 3.921], [-0.004, 5.539, 5.885], [-3.921, 5.544, 5.887], [3.912, 5.537, 5.893], [-0.004, -0.001, 5.889], [5.874, 6.93, 5.888], [1.957, 6.933, 5.884], [-5.882, 6.933, 5.891], [-1.959, 6.936, 5.89], [-0.012, 4.147, 7.842], [3.915, 4.15, 7.861], [-3.921, 4.168, 7.857], [0.003, 9.717, 7.864], [1.962, 8.319, 7.846], [-1.96, 8.323, 7.858], [1.948, 2.757, 7.872], [-1.97, 2.751, 7.867], [-0.014, 5.552, 9.781], [1.954, 6.904, 9.781], [3.904, 5.532, 9.829], [-1.968, 6.919, 9.803], [-3.933, 5.534, 9.842], [-0.022, 11.072, 9.863], [-5.882, 6.924, 9.859], [5.875, 6.925, 9.853], [1.927, 2.892, 11.74], [0.017, 9.566, 11.715], [-3.952, 4.146, 11.761], [-0.008, 4.313, 11.799], [-1.932, 2.836, 11.758], [1.976, 8.175, 11.79], [4.023, 4.256, 11.853], [-2.042, 8.167, 11.864], [2.698, 3.173, 14.254], [-4.629, 6.614, 14.234], [6.632, 5.973, 14.247], [-0.728, 9.442, 14.335], [-0.28, 7.211, 14.416], [2.252, 5.345, 14.325], [4.043, 7.833, 14.383], [-2.05, 4.767, 14.463], [-2.436, 6.94, 14.353], [0.52, 2.895, 14.58], [1.923, 7.502, 14.435], [1.468, 9.656, 14.4], [-1.662, 2.482, 14.412], [4.408, 5.645, 14.377], [0.084, 5.076, 14.448], [-4.249, 4.53, 14.438], [4.913, 3.506, 14.598], [-6.817, 6.264, 14.457], [6.668, 5.981, 16.446], [-4.728, 6.54, 16.42], [-0.404, 7.168, 16.621], [2.382, 5.46, 16.501], [3.962, 7.727, 16.565], [-1.948, 4.804, 16.657], [0.484, 2.922, 16.747], [1.528, 9.786, 16.542], [-0.673, 9.36, 16.532], [-2.884, 9.066, 16.75], [0.952, 0.795, 16.647], [-2.586, 6.91, 16.519], [4.545, 5.628, 16.498], [2.716, 3.211, 16.562], [-4.13, 4.389, 16.684], [1.77, 7.587, 16.709], [0.246, 5.072, 16.588], [-1.704, 2.597, 16.595], [-2.421, 7.008, 18.721], [-0.879, 9.313, 18.723], [-6.77, 6.317, 18.887], [0.022, 5.01, 18.736], [1.953, 7.576, 18.952], [-4.369, 4.446, 18.923], [2.687, 3.16, 18.837], [4.391, 5.69, 18.678], [-1.552, 2.713, 18.751], [0.561, 2.9, 19.048], [2.224, 5.356, 18.793], [4.133, 7.866, 18.811], [-4.592, 6.595, 18.685], [-3.028, 9.105, 19.008], [6.64, 6.001, 18.82], [-2.18, 4.821, 18.939], [-0.232, 7.195, 18.915], [1.281, 9.676, 18.752], [-0.456, 7.204, 21.145], [1.491, 9.783, 20.941], [-4.803, 6.586, 20.931], [2.342, 5.514, 21.024], [3.908, 7.824, 21.01], [-1.976, 4.816, 21.152], [-2.893, 9.15, 21.193], [6.551, 5.952, 21.14], [0.479, 2.964, 21.262], [2.696, 3.273, 21.103], [4.464, 5.71, 20.844], [-1.7, 2.603, 21.0], [-2.63, 6.953, 20.942], [-0.702, 9.38, 20.957], [-6.996, 6.352, 21.044], [0.196, 5.106, 20.937], [1.709, 7.617, 21.17], [-4.164, 4.463, 21.136]]}, "structure_relaxed_in_r2scan": {"lattice_angstrom": [[7.841, 5.545, 0.0], [-7.841, 5.545, 0.0], [3.509, 2.36, 39.782]], "species": ["N", "N", "N", "N", "N", "N", "N", "N", "Nb", "N", "Nb", "Nb", "Nb", "Nb", "Nb", "Nb", "Nb", "Nb", "Nb", "N", "Nb", "Nb", "Nb", "Nb", "N", "Nb", "N", "Nb", "N", "N", "N", "N", "N", "Nb", "N", "Nb", "Si", "Ge", "Si", "Si", "Ge", "Ge", "Ge", "Si", "Ge", "Si", "Ge", "Si", "Ge", "Si", "Ge", "Si", "Si", "Si", "Si", "Si", "Ge", "Ge", "Ge", "Ge", "Si", "Si", "Si", "Si", "Ge", "Ge", "Ge", "Ge", "Si", "Si", "Si", "Si", "Ge", "Ge", "Ge", "Ge", "Si", "Si", "Si", "Si", "Ge", "Ge", "Ge", "Ge", "Si", "Si", "Si", "Si", "Ge", "Ge", "Ge", "Ge", "Si", "Si", "Si", "Si", "Ge", "Ge", "Ge", "Ge", "Si", "Si", "Si", "Si", "Ge", "Ge", "Ge", "Ge", "Si", "Si", "Si", "Si", "Ge", "Ge", "Ge", "Ge", "Ge", "Ge", "Ge", "Ge", "Si", "Si", "Si", "Si", "Si", "Ge", "Si", "Ge", "Si", "Si", "Ge", "Ge", "Si", "Ge", "Ge", "Ge", "Si", "Si", "Ge", "Si", "Nb", "N", "N", "Nb", "N", "N", "N", "N", "Nb", "N", "Nb", "N", "Nb", "Nb", "Nb", "Nb", "N", "Nb", "Nb", "Nb", "Nb", "Nb", "Nb", "Nb", "Nb", "Nb", "N", "Nb", "N", "N", "N", "N", "N", "N", "N", "N", "Nb", "Nb", "Nb", "Nb", "Nb", "Nb", "Nb", "Nb", "Nb", "N", "N", "N", "N", "N", "N", "N", "N", "N", "Nb", "Nb", "Nb", "Nb", "Nb", "Nb", "Nb", "Nb", "Nb", "N", "N", "N", "N", "N", "N", "N", "N", "N"], "cartesian_positions_angstrom": [[2.19, 8.107, -16.585], [-3.75, 4.922, -16.571], [-2.215, 7.545, -16.638], [-0.324, 9.88, -16.6], [-1.26, 3.185, -16.522], [0.624, 5.609, -16.572], [1.265, 1.39, -16.362], [4.914, 6.227, -16.21], [0.908, 3.509, -16.724], [3.146, 3.713, -16.458], [5.327, 4.147, -16.674], [-3.442, 2.761, -16.659], [-5.988, 4.816, -16.619], [0.005, 7.638, -16.562], [-1.605, 5.431, -16.395], [-4.4, 7.031, -16.563], [-0.839, 0.972, -16.362], [2.831, 5.915, -16.571], [4.853, 6.2, -14.025], [0.903, 3.482, -14.591], [-0.357, 10.066, -14.301], [0.285, 5.519, -14.286], [-3.786, 5.05, -14.356], [2.234, 7.896, -14.398], [5.388, 4.094, -14.54], [-2.029, 7.404, -14.386], [-3.483, 2.785, -14.498], [1.529, 1.338, -14.234], [-6.019, 4.705, -14.47], [0.086, 7.76, -14.393], [-1.74, 5.208, -14.182], [-4.206, 7.139, -14.342], [2.637, 5.883, -14.32], [3.106, 3.802, -14.286], [-0.736, 0.965, -14.102], [-1.257, 2.968, -14.196], [1.939, 2.762, -11.857], [0.044, 4.225, -11.828], [-1.912, 8.198, -11.79], [2.015, 8.317, -11.756], [-3.961, 4.294, -11.733], [0.02, 9.669, -11.696], [4.072, 4.208, -11.757], [-2.1, 2.789, -11.697], [1.959, 6.898, -9.836], [3.922, 5.539, -9.778], [5.895, 6.914, -9.784], [0.027, 11.107, -9.82], [-5.843, 6.959, -9.824], [-0.027, 5.522, -9.794], [-1.953, 6.928, -9.774], [-3.911, 5.572, -9.751], [1.954, 8.294, -7.862], [-1.961, 2.771, -7.832], [1.964, 2.78, -7.846], [-1.939, 8.326, -7.832], [3.93, 4.144, -7.827], [0.02, 9.716, -7.852], [0.001, 4.147, -7.834], [-3.931, 4.143, -7.829], [-3.918, 5.544, -5.879], [0.004, -0.003, -5.883], [0.005, 5.546, -5.88], [3.926, 5.547, -5.878], [1.966, 6.93, -5.885], [-1.953, 6.931, -5.879], [5.884, 6.928, -5.875], [-5.878, 6.927, -5.884], [-1.96, 8.317, -3.921], [1.96, 2.772, -3.921], [1.96, 8.317, -3.921], [-1.96, 2.772, -3.921], [-3.921, 4.158, -3.921], [0.0, 9.703, -3.921], [0.0, 4.158, -3.921], [3.921, 4.158, -3.921], [0.0, 0.0, -1.96], [3.921, 5.545, -1.96], [-3.921, 5.545, -1.96], [0.0, 5.545, -1.96], [-1.96, 6.931, -1.96], [-5.881, 6.931, -1.96], [1.96, 6.931, -1.96], [5.881, 6.931, -1.96], [1.96, 2.772, 0.0], [-1.96, 2.772, 0.0], [-1.96, 8.317, 0.0], [1.96, 8.317, 0.0], [0.0, 9.703, 0.0], [3.921, 4.158, 0.0], [-3.921, 4.158, 0.0], [0.0, 4.158, 0.0], [3.921, 5.545, 1.96], [0.0, 5.545, 1.96], [-7.841, 5.545, 1.96], [-3.921, 5.545, 1.96], [-5.881, 6.931, 1.96], [5.881, 6.931, 1.96], [-1.96, 6.931, 1.96], [1.96, 6.931, 1.96], [-1.96, 2.772, 3.921], [1.96, 8.317, 3.921], [1.96, 2.772, 3.921], [-1.96, 8.317, 3.921], [3.921, 4.158, 3.921], [0.0, 4.158, 3.921], [0.0, 9.703, 3.921], [-3.921, 4.158, 3.921], [-0.005, 5.542, 5.878], [-3.921, 5.544, 5.882], [3.913, 5.547, 5.876], [-0.001, 0.006, 5.878], [5.875, 6.928, 5.881], [1.954, 6.931, 5.876], [-5.883, 6.929, 5.883], [-1.959, 6.93, 5.884], [-0.022, 4.141, 7.823], [3.918, 4.142, 7.823], [-3.927, 4.171, 7.849], [0.006, 9.714, 7.843], [1.958, 8.32, 7.832], [-1.955, 8.333, 7.839], [1.949, 2.774, 7.843], [-1.981, 2.76, 7.846], [-0.022, 5.558, 9.75], [1.951, 6.899, 9.761], [3.898, 5.531, 9.767], [-1.954, 6.943, 9.792], [-3.928, 5.565, 9.813], [-0.006, 11.081, 9.827], [-5.883, 6.936, 9.817], [5.874, 6.911, 9.814], [1.858, 2.859, 11.719], [0.092, 9.637, 11.729], [-3.966, 4.151, 11.707], [-0.047, 4.297, 11.762], [-1.985, 2.788, 11.731], [2.003, 8.167, 11.764], [4.003, 4.244, 11.792], [-2.0, 8.246, 11.841], [2.703, 3.122, 14.21], [-4.517, 6.676, 14.089], [6.662, 6.013, 14.239], [-0.803, 9.51, 14.258], [-0.237, 7.328, 14.341], [2.275, 5.327, 14.231], [4.055, 7.925, 14.432], [-2.03, 4.852, 14.418], [-2.35, 7.038, 14.278], [0.511, 2.946, 14.539], [1.935, 7.509, 14.389], [1.552, 9.737, 14.507], [-1.641, 2.48, 14.362], [4.37, 5.752, 14.127], [0.115, 5.221, 14.339], [-4.208, 4.667, 14.341], [4.915, 3.601, 14.574], [-6.672, 6.404, 14.286], [6.541, 6.055, 16.483], [-4.769, 6.614, 16.344], [-0.368, 7.192, 16.557], [2.363, 5.564, 16.4], [4.038, 7.807, 16.593], [-1.926, 4.994, 16.599], [0.581, 2.9, 16.709], [1.531, 9.836, 16.608], [-0.697, 9.428, 16.478], [-2.923, 9.139, 16.707], [0.86, 0.793, 16.425], [-2.619, 7.039, 16.506], [4.47, 5.664, 16.282], [2.726, 3.291, 16.552], [-4.122, 4.447, 16.589], [1.828, 7.68, 16.679], [0.272, 5.051, 16.49], [-1.638, 2.746, 16.559], [-2.45, 7.106, 18.722], [-0.916, 9.401, 18.687], [-6.89, 6.491, 18.66], [0.122, 5.134, 18.652], [1.993, 7.775, 18.903], [-4.337, 4.445, 18.82], [2.705, 3.254, 18.828], [4.503, 5.743, 18.541], [-1.46, 2.744, 18.703], [0.614, 3.07, 19.029], [2.33, 5.503, 18.754], [4.209, 7.894, 18.795], [-4.656, 6.644, 18.651], [-3.05, 9.181, 18.994], [6.656, 6.081, 18.798], [-2.093, 4.876, 18.836], [-0.215, 7.318, 18.811], [1.256, 9.854, 18.806], [-0.414, 7.215, 21.025], [1.472, 9.903, 20.973], [-4.821, 6.688, 20.896], [2.432, 5.533, 20.995], [3.994, 7.854, 20.968], [-1.936, 4.994, 21.076], [-2.954, 9.219, 21.211], [6.605, 6.11, 21.12], [0.546, 3.03, 21.245], [2.72, 3.343, 21.103], [4.55, 5.753, 20.752], [-1.647, 2.751, 20.942], [-2.634, 7.066, 20.918], [-0.758, 9.474, 20.93], [-6.99, 6.463, 20.846], [0.268, 5.158, 20.868], [1.779, 7.683, 21.106], [-4.151, 4.54, 21.001]]}}], "notes_on_the_results": {"notes": ["the relaxation of cell 2 stopped before it had settled, so those values aren't a fully relaxed interface's", "at this strain the contact's ideal crystal is unstable, and distorts in the cell as it does in the bulk; the interface energy is rough, since a thin film needn't distort just as that bulk does, and each 0.03 eV an atom between them is worth about 0.3 J/m², or 25% of the interface energy", "at hole barriers under 0.13 eV the Fermi level is inside r²SCAN's own valence band, whose holes may hold the barrier up", "the search could add or remove atoms at the chemical potentials given, as if from a reservoir, and the interface energy includes what that gained; had the two crystals been their only source, with pure elements left over, the same cells would give 1.74 J/m², or less if those elements reacted in turn"]}, "run_times": ["structure search with the learned potential PET-MAD, 6 runs (101 to 218 atoms): 487 to 1,006 s each on 16 vCPUs (AMD EPYC, Intel Xeon).", "r²SCAN relaxation in our DFT code, 2 runs (212 to 213 atoms): 674 to 1,386 s each on 16 vCPUs (Intel Xeon).", "r²SCAN single point in our DFT code (213 atoms): 536 s on 60 vCPUs (Intel Xeon).", "r²SCAN single point in our DFT code (212 atoms): 349 s on 60 vCPUs (AMD EPYC).", "r²SCAN single points of the bulk references in our DFT code (2 atoms): 8 s on 16 vCPUs (Intel Xeon).", "relaxation of the strained bulk contact with the learned potential PET-MAD, 2 runs (2 atoms): 12 to 14 s each on 4 vCPUs (AMD EPYC).", "relaxations of a shaken bulk supercell with the learned potential PET-MAD, 2 runs (72 to 80 atoms): 69 to 74 s each on 16 vCPUs (AMD EPYC).", "r²SCAN relaxation of a bulk supercell of the contact in our DFT code, 2 runs (72 to 80 atoms): 351 to 425 s each on 16 vCPUs (Intel Xeon).", "r²SCAN single point of a bulk supercell of the contact in our DFT code, 4 runs (72 to 80 atoms): 60 to 106 s each on 16 vCPUs (AMD EPYC, Intel Xeon)."]}